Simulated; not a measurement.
{"step": "SiI2CH3* → SiICH3* + I*", "face": "HfSi(210)", "about": "Part of a network of reactions for the thermal atomic layer deposition of HfSi on itself. The slab was cut from the crystal at rev-vdW-DF2's lattice (a = 6.878, b = 3.778, c = 5.234 Å), and is 6.0 Å thick, with its lowest 42% of atoms held and Si outermost. In rev-vdW-DF2 it had the lowest surface energy of 39 endings of 9 low-index faces that aren't polar, each in its smallest cell, at chemical potentials midway between those of the film's equilibria with its two neighbouring solids. In rev-vdW-DF2's tests of this slab with Cl, CO and an adatom, a finer k-mesh than the energies' moved an energy of adsorption by up to 0.004 eV (0.2%), a wider cell (where the site was the same) by 0.009 eV (0.5%), and more held layers by 0.07 eV (4.1%), where the percentages are of those energies' mean size.", "method": "Plane-wave PAW DFT in our DFT code. rev-vdW-DF2 made the structures and vibrations, from starts that learned potentials proposed, and r²SCAN+rVV10, optB88-vdW and RPBE are single points on those structures. optB88-vdW is close kin to rev-vdW-DF2, so their agreement shows little, and RPBE has no dispersion, so it binds large fragments too weakly. A star marks what is adsorbed. Each fragment is alone in its cell on a clean face, where a film that grows is crowded and rough. Energies are electronic, with no zero-point energy unless they say so. The slab is Hf24Si24, with its lowest 20 atoms held, in a cell of 1.07 nm² by 22.5 Å, with a dipole correction. Its k-mesh is 2×2 shifted for structures and 3×3 for energies, which are extrapolated from a Gaussian smearing of 0.2 eV. Each energy had a search for lower electronic states. rev-vdW-DF2's also tested for a magnet, and the other methods have spin only where it found one. Wavenumbers are with the slab held still, so by the reduced mass the stretch of a bond to one of its atoms is too low, by up to about half where that atom is much the lighter. Reactants and products are each at their lowest found, and apart, from runs that aren't among those timed here. Atoms count as bonded within 1.22 times the sum of their covalent radii plus 0.1 Å, and hollows of different stacking aren't told apart.", "search": "The learned potential PET-MAD began 18 scans and 40 guesses with the bonds half made, and refined the lowest, which it also tried at 24 other places. Another learned potential climbed from 32 copies of the lowest tops. DFT tried 3 of the lowest paths, and a lower one may exist. Moves between sites and conformers are taken to be faster than the step. One calculator jumped between all these structures, which is the likely cause of any warning on its trajectory's energy.", "known_errors": ["Against 15 barriers of small molecules on Ru, Rh, Ir and NiAl, derived from measurements (three are those of functionals that match molecular beams, one of them RPBE), the mean absolute error was 0.41 eV (46% of the mean size) in rev-vdW-DF2, 0.50 (55%) in r²SCAN+rVV10, 0.35 (39%) in optB88-vdW and 0.16 (18%) in RPBE. On average rev-vdW-DF2 put the 7 from the gas 0.56 eV (77%) too low, the 5 splittings on the surface 0.29 eV (31%) too low and the 3 recombinations 0.28 eV (22%) too high. In rev-vdW-DF2, 29 differences between them of over 0.2 eV (0.87 on average) were 58% off, and 86% had the right sign. So rev-vdW-DF2 missed our pass mark (0.2 eV and 25%, with differences under 50% off and 85% right in sign). RPBE met it. Trends between faces are barely tested. No measured case had a halogen, a precursor or a large ligand, or was on Mo or a silicide.", "A random 162 steps were searched again on PET-MAD alone, about three times as hard and from another seed. In rev-vdW-DF2 its top was over 0.1 eV lower (about 14% of a typical barrier) in 24, and that much higher in 11. Only 10 of the lower ones were converged saddles that lead to the products, and those were at most 0.5 eV lower.", "As a test of the program alone, VASP made r²SCAN+rVV10 single points on the same structures for 1099 steps of smaller fragments without spin. Its barriers differed from our DFT code's by a mean 0.004 eV (0.6% of their mean size), and by at most 0.03."], "outcome": "The top is a saddle that was converged on DFT's forces, with a negative curvature along its mode. DFT relaxations from its two sides gave the structures before and after it. Those could stop at 0.05 eV/Å, so either may be a shelf and no true minimum.", "top_above_the_reactants_eV": {"rev-vdW-DF2": 0.05, "r²SCAN+rVV10": 0.06, "optB88-vdW": 0.04, "RPBE": 0.05, "range": "0.02 eV, of values near zero (0.02 eV without RPBE)"}, "reaction_energy_eV": {"rev-vdW-DF2": -0.12, "r²SCAN+rVV10": -0.18, "optB88-vdW": -0.13, "RPBE": -0.26, "range": "0.14 eV, 81% of their mean size (0.06 eV without RPBE)", "signs": "agree"}, "rates": {"about": "By transition-state theory, at kT/h over the highest in free energy of the top and the two sides, with no tunnelling, diffusion or count of equivalent paths. Where two fragments meet, a constant is per site, and is to be multiplied by both coverages. The adsorbate's atoms vibrate harmonically on a rigid slab, with imaginary modes and those under 50 cm⁻¹ raised to that, which understates the entropy of what is loosely bound.", "°C": [200, 300, 400], "forward": {"rev-vdW-DF2_zero_point_change_to_the_top_eV": -0.01, "rev-vdW-DF2_prefactor_over_the_top_at_300_°C_per_s": "4.6e+12", "log10_rate_constant_per_s": {"rev-vdW-DF2": [12.2, 12.3, 12.4], "r²SCAN+rVV10": [12.1, 12.2, 12.3], "optB88-vdW": [12.3, 12.4, 12.4], "RPBE": [12.2, 12.3, 12.4], "range": [0.2, 0.2, 0.1], "range_without_RPBE": [0.2, 0.2, 0.1]}}, "backward": {"rev-vdW-DF2_zero_point_change_to_the_top_eV": -0.02, "rev-vdW-DF2_prefactor_over_the_top_at_300_°C_per_s": "4.3e+12", "log10_rate_constant_per_s": {"rev-vdW-DF2": [11.0, 11.3, 11.5], "r²SCAN+rVV10": [10.2, 10.7, 11.0], "optB88-vdW": [11.0, 11.3, 11.5], "RPBE": [9.4, 10.0, 10.4], "range": [1.6, 1.3, 1.1], "range_without_RPBE": [0.8, 0.6, 0.5]}}}, "in_rev-vdW-DF2": {"apart": {"SiI2CH3*": "Si to 1 Hf; I to 1 Hf (×2)", "SiICH3*": "Si to 2 Hf and 1 Si; I to 1 Hf", "I*": "I to 1 Hf"}, "along_the_path": {"before": {"eV_against_the_top_on_the_structures_mesh": -0.05, "parting_Si5–I6_Å": 2.75, "bonded": "Si to 1 Hf; I to 1 Hf (×2)"}, "top": {"eV_against_the_top_on_the_structures_mesh": 0.0, "parting_Si5–I6_Å": 3.16, "bonded": "Si to 1 Hf; I to 1 Hf (×2)"}, "after": {"eV_against_the_top_on_the_structures_mesh": -0.24, "parting_Si5–I6_Å": 4.59, "bonded": "Si to 2 Hf and 1 Si; I to 1 Hf (×2)"}}, "at_the_top": {"bonds_to_the_slab_Å": {"Si5–Hf(s)": [2.59], "I6–Hf(s)": [2.89], "I7–Hf(s)": [2.93]}, "own_bonds_Å": {"C1–H2": 1.1, "C1–H3": 1.1, "C1–H4": 1.1, "C1–Si5": 1.9, "Si5–I7": 2.7}, "bader_charge_e": -0.75, "bader_charges_e": {"C1": -0.72, "H2": 0.02, "H3": 0.03, "H4": 0.04, "Si5": 0.85, "I6": -0.51, "I7": -0.46}, "work_function_eV": {"clean": 4.4, "with_it": 4.51}, "d_band_centre_of_the_bonded_atoms_when_clean_eV": 1.4, "largest_move_of_a_slab_atom_Å": 0.21, "wavenumbers_cm-1": "93i 28 37 40 60 100 101 118 145 160 176 256 656 707 752 1205 1384 1390 2938 3016 3037", "structure_Å": "C1 0.00 0.00 3.20; H2 0.47 0.99 3.08; H3 0.79 -0.76 3.30; H4 -0.61 0.00 4.12; Si5 -1.06 -0.34 1.67; I6 -3.67 1.17 2.61; I7 -2.14 -2.64 2.58; Hf(s) -1.03 0.15 -0.87; Hf(s) -4.05 1.55 -0.23; Hf(s) -1.68 -3.07 -0.28"}}, "run_times": ["a search for a fragment's poses with the learned potential PET-MAD (55 atoms): 212 s on 16 vCPUs (AMD EPYC).", "a search for a step's saddles with the learned potential PET-MAD (55 atoms): 785 s on 16 vCPUs (Intel Xeon).", "rev-vdW-DF2 search for a saddle and its ends in our DFT code, with the learned potential PET-MAD choosing the steps (55 atoms): 548 s on 16 vCPUs (AMD EPYC).", "rev-vdW-DF2 relaxation of a slab in our DFT code (48 atoms): 69 s on 16 vCPUs (Intel Xeon).", "rev-vdW-DF2 single point on a slab in our DFT code, with a search for lower electronic states, 3 runs (48 to 55 atoms): 25 to 376 s each on 16 vCPUs (Intel Xeon).", "r²SCAN+rVV10 single point on a slab in our DFT code, with a search for lower electronic states, 2 runs (48 to 55 atoms): 90 to 209 s each on 16 vCPUs (AMD EPYC, Intel Xeon).", "optB88-vdW single point on a slab in our DFT code, with a search for lower electronic states, 2 runs (48 to 55 atoms): 50 to 53 s each on 16 vCPUs (AMD EPYC).", "RPBE single point on a slab in our DFT code, with a search for lower electronic states, 2 runs (48 to 55 atoms): 24 to 44 s each on 16 vCPUs (AMD EPYC).", "searches for saddles and their ends with a learned potential, and not DFT (55 atoms): 19 s on one shared H100.", "rev-vdW-DF2 force constants of an adsorbate by finite differences in our DFT code, 2 runs (55 atoms): 223 to 328 s each on 16 vCPUs (AMD EPYC)."]}